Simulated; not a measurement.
{"series": "Ions by the loss of Cp from MCp(CO)(OH2), in the gas", "what_changes": "the central atom, M", "about": "These values are gathered from the members' own records, and the series may have further members that aren't given here. A pair of members is compared in the methods that have both. The methods disagree on it if two put it in opposite orders, each by more than any stated margin, and it's otherwise too close to tell if one is within that margin. Signs are counted likewise. A percentage is null where the mean size is within the margin. Agreement between methods doesn't show that they're right.", "quantities": [{"quantity": "the threshold at 0 K of dissociative attachment, with the electron on what is lost, in eV"}, {"quantity": "the threshold at 0 K of dissociative ionisation, in eV", "methods_and_checks": ["A threshold is the least energy that an electron has to bring for the parts at rest, with no barrier or resonance calculated, and a negative one means that the step gives out energy. Single points in PySCF, in a triple-zeta basis with diffuse functions (quadruple zeta for CCSD(T)), on ωB97X-D3(BJ) structures, with a shared spin–orbit shift and, unless the value is vertical, zero-point energy. A member may never have been made. Each ion has the lowest form that any start reached. Other isomers weren't searched for, and may lie lower. The check that follows covers only the members that are marked as within it. On 16 measured thresholds of dissociative ionisation (of halomethanes, three hydrides and three carbonyls), ωB97M-V is off by a mean of 0.25 eV (2.1%), which passes the limit of 3% that was set beforehand, as do its trends."], "members": [{"member": "e⁻ + MnCp(CO)(OH2) → Mn(CO)(OH2)⁺ + Cp + 2 e⁻", "note": "The methods disagree on the spin of MnCp(CO)(OH2): the triplet is lower in r²SCAN-D4, by up to 0.25 eV. The relaxed MnCp(CO)(OH2) is taken as the quintet in every method. In the reference determinant of B2GP-PLYP-D3(BJ), MnCp(CO)(OH2) is a mixture of spins (⟨S²⟩ is 6.77, against 6.00 for a pure quintet), which makes B2GP-PLYP-D3(BJ) less sure. Its own record has more doubts.", "ωB97M-V": 8.87, "PBE0-D3(BJ)": 8.88, "r²SCAN-D4": 9.0, "B2GP-PLYP-D3(BJ)": 8.91}, {"member": "e⁻ + CoCp(CO)(OH2) → Co(CO)(OH2)⁺ + Cp + 2 e⁻", "note": "The methods disagree on the spin of CoCp(CO)(OH2): the singlet is lower in B2GP-PLYP-D3(BJ), by up to 0.37 eV. The relaxed CoCp(CO)(OH2) is taken as the triplet in every method. In the reference determinant of B2GP-PLYP-D3(BJ), CoCp(CO)(OH2) is a mixture of spins (⟨S²⟩ is 2.46, against 2.00 for a pure triplet), which makes B2GP-PLYP-D3(BJ) less sure.", "ωB97M-V": 8.94, "PBE0-D3(BJ)": 9.02, "r²SCAN-D4": 9.37, "B2GP-PLYP-D3(BJ)": 8.5}, {"member": "e⁻ + RhCp(CO)(OH2) → Rh(CO)(OH2)⁺ + Cp + 2 e⁻", "note": "The singlet of Rh(CO)(OH2)⁺ lies too close to its triplet to be sure of its spin.", "ωB97M-V": 9.71, "PBE0-D3(BJ)": 9.81, "r²SCAN-D4": 10.06, "B2GP-PLYP-D3(BJ)": 10.3}, {"member": "e⁻ + IrCp(CO)(OH2) → Ir(CO)(OH2)⁺ + Cp + 2 e⁻", "ωB97M-V": 10.39, "PBE0-D3(BJ)": 10.5, "r²SCAN-D4": 10.56, "B2GP-PLYP-D3(BJ)": 10.9}], "agreement": {"margin": 0.05, "all methods": {"on_each_member's_sign": {"agree": 4, "disagree": 0}, "on_each_pair's_order": {"agree": 5, "disagree": 1}}, "PBE0-D3(BJ) against ωB97M-V": {"on_each_member's_sign": {"agree": 4, "disagree": 0}, "on_each_pair's_order": {"agree": 6, "disagree": 0}, "mean_difference": 0.075, "mean_absolute_difference_as_percent_of_the_mean_size": 0.8, "mean_absolute_difference_in_changes_between_members_as_percent_of_their_mean_size": 6.0}, "r²SCAN-D4 against ωB97M-V": {"on_each_member's_sign": {"agree": 4, "disagree": 0}, "on_each_pair's_order": {"agree": 6, "disagree": 0}, "mean_difference": 0.27, "mean_absolute_difference_as_percent_of_the_mean_size": 2.8, "mean_absolute_difference_in_changes_between_members_as_percent_of_their_mean_size": 20.3}, "B2GP-PLYP-D3(BJ) against ωB97M-V": {"on_each_member's_sign": {"agree": 4, "disagree": 0}, "on_each_pair's_order": {"agree": 5, "disagree": 1}, "mean_difference": 0.175, "mean_absolute_difference_as_percent_of_the_mean_size": 4.2, "mean_absolute_difference_in_changes_between_members_as_percent_of_their_mean_size": 66.8}}}, {"quantity": "the threshold at 0 K of dissociative attachment, with the electron on what remains, in eV"}]}